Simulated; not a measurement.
{"formula": "Ho5Ir3", "space_group": "P4/ncc", "property": "electric field gradients and quadrupole couplings", "method": {"name": "r²SCAN", "program": "our DFT code", "known_error": "These runs use's own PAW data, which differ from the ground state's."}, "notes": ["The gradients are for atoms at rest. Vzz is the tensor's principal value of largest size. A coupling is the size of eQVzz/h, for the isotope's tabulated quadrupole moment Q (Stone, IAEA, INDC(NDS)-0833, 2021). A site's number counts its element's sites in the structure's order.", "Spin–orbit coupling is left out, which can move the gradients at and beside Ir. In our tests it moved some heavy elements' by next to nothing, and Bi's in Bi₂Se₃ by over half.", "In our tests on five metals of lanthanides with 4f in the core, each relaxed in both codes, our DFT code's and VASP's gradients at atoms other than the lanthanide and Pt differed by up to a quarter, and small ones and their asymmetries by more.", "Any hyperfine field from the 4f moments of Ho is left out.", "The remaining notes are on the crystal's structure and ground state.", "Ho is calculated as trivalent, with its 4f electrons held in the core, so their moment and levels are left out. Its PAW file is pslibrary's, regenerated with an added f projector that was set by agreement with VASP.", "The ground state's values with spin–orbit coupling are our DFT code's without it, plus the changes that VASP finds in r²SCAN, since our DFT code can't add it with our PAW files that hold 4f electrons in the core."], "caution": "The crystal's structure or ground state is in some doubt; see the notes after the results.", "values": {"sites": {"Ho1": {"Vzz_1e21_V_per_m2": null}, "Ho2": {"Vzz_1e21_V_per_m2": null}, "Ir1": {"Vzz_1e21_V_per_m2": -24.5, "asymmetry": 0.0, "Vzz_axis": "along c (towards a neighbouring Ir)", "isotope": "191Ir", "quadrupole_coupling_size_MHz": 483, "highest_NQR_line_MHz": 241}, "Ir2": {"Vzz_1e21_V_per_m2": -18.5, "asymmetry": 0.39, "Vzz_axis": "at 70° to its shortest bond (to Ho)", "isotope": "191Ir", "quadrupole_coupling_size_MHz": 366, "highest_NQR_line_MHz": 188}}}, "structure": {"origin_choice": 2, "cell": {"a": 10.757, "c": 6.321}, "sites": [["Ho", "4b", 0.75, 0.25, 0], ["Ho", "16g", 0.0418, 0.1617, 0.1167], ["Ir", "4c", 0.25, 0.25, 0.3699], ["Ir", "8f", 0.0966, 0.9034, 0.25]], "relaxed_in": "r²SCAN", "starting_structure": "a calculated one from the Materials Project"}, "ground_state": {"method": "r²SCAN", "program": "our DFT code", "energy_above_hull_meV_per_atom": null, "magnetic_order_without_4f_moments": "none"}, "notes_on_the_results": {"notes": ["In 10²¹ V/m², Vzz comes out as +6.1 (asymmetry 0.00) at Ho1 and +6.75 (asymmetry 0.69) at Ho2. That isn't given as a value, since the 4f electrons are frozen as a round shell, which leaves out their own gradient.", "By Löwdin's projections in our DFT code, Ir1's d orbitals hold 8.15 electrons, and dxy + dx²−y² − (dxz + dyz)/2 − dz² is +0.12, with z along the axis of Vzz; Ir2's d orbitals hold 8.19 electrons, and dxy + dx²−y² − (dxz + dyz)/2 − dz² is −0.01, with z along the axis of Vzz. These counts move charge from anions to cations, so they compare only between sites with like neighbours, and to about 0.03 electron. A positive imbalance makes Vzz more positive, but uneven p orbitals, which aren't counted, often outweigh it.", "The gradient at Ir1 and Ir2 is less sure than the known error says.", "The remaining notes are on the crystal's structure and ground state.", "Learned potentials relaxed some other structures of this formula and put them higher, and DFT didn't calculate them, so one may still be lower.", "We don't give the energy above the hull, which is in doubt."]}, "run_times": {"this_property": ["Our DFT code, r²SCAN single point with electric field gradients (32 atoms, 144 k-points): 2.8 min on 4 vCPUs (Intel Xeon).", "Our DFT code, r²SCAN single point with electric field gradients on a coarser k-mesh as a check (32 atoms, 72 k-points): 57 s on 4 vCPUs (Intel Xeon).", "Our DFT code, r²SCAN single point (32 atoms, 128 k-points): 43 s on 16 vCPUs (AMD EPYC).", "Together these used 26 vCPU-minutes."]}}